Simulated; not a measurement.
{"formula": "(NH4)2CrF5·6H2O", "space_group": "P-3c1", "property": "magnetic ground state among collinear orders", "method": {"name": "r²SCAN+U+rVV10 (U = 1 eV on Cr)", "program": "dft", "known_error": "On oxides and halides with a U in our tests, it told rightly whether a magnet has a net moment or is an antiferromagnet in 158 of 184, missed measured ordered moments by 0.3 μB on average, and gave an order to 10 of 11 that really have none. Its competing phases and elements may have used any of our builds. Put on one zero, their energies agreed within 0.13 meV per atom in nine of ten, but about one magnetic run in fifty ended in another state."}, "notes": ["The moments are spins alone, and a site's is that within a sphere whose radius is about 0.4 of its atom's shortest bond.", "In our tests on oxides, the gap in r²SCAN with a U missed measured ones by 0.5 eV on average, and was about as often too wide as too narrow."], "caution": "Some of these results are doubtful; see the notes after them.", "structure": {"cell": {"a": 6.799, "c": 13.342}, "sites": [["N", "4d", "1/3", "2/3", 0.1744], ["H", "4d", "1/3", "2/3", 0.0971], ["H", "12g", 0.115, 0.2564, 0.3452], ["H", "12g", 0.176, 0.4189, 0.9389], ["H", "12g", 0.2059, 0.5109, 0.2003], ["Cr", "2b", 0, 0, 0], ["O", "12g", 0.0744, 0.2631, 0.9116], ["F", "4d", "1/3", "2/3", 0.4701], ["F", "6f", 0.2683, 0, 0.25]], "relaxed_in": "r²SCAN+U+rVV10 (U = 1 eV on Cr)", "starting_structure": "a measured one from the Crystallography Open Database"}, "values": {"magnetic_order": "ferromagnetic", "kind_of_order_is_decided_in_this_method": false, "net_moment_μB_per_formula_unit": 3.0, "magnetisation_T": 0.13, "site_moments_μB": {"Cr": 2.47}}, "ground_state": {"method": "r²SCAN+U+rVV10", "program": "dft", "energy_above_hull_meV_per_atom": 4}, "notes_on_the_results": {"notes": ["The lowest orders that were compared lie within 1 meV per magnetic atom of each other, so in this method the crystal would order only below about 10 K, if at all, unless other pairs of spins couple more strongly.", "Its volume ends 5% smaller than in the measured structure from which it began. The calculation leaves out thermal and zero-point expansion.", "The crystal's relaxation began in space group C2/c with 68 atoms in the primitive cell, and ended within 0.03 Å of the higher symmetry of space group P-3c1.", "The magnetic order is undecided, since the lowest states are too close to rank with confidence. One of them has opposed spins and no net moment, and the values are for another.", "No state is clearly lower than this one, of those found from seven collinear starts. With the two compared states relaxed and with the full k-points, the best other state, in which the share of Cr–Cr pairs that are opposed is all at 6.67 Å and 2/3 at 6.80 Å, lies 0.1 meV per Cr lower. That is so slight that parallel spins are shown by convention."]}}